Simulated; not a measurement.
{"subject": "SiGe with C on 3.7% of the Ge sites (8.7×10²⁰ cm⁻³)", "series": ["Dopants on 3.7% of the Ge sites of SiGe (8.7×10²⁰ cm⁻³)", "C on Ge in SiGe"], "host": {"name": "SiGe", "space_group": "F-43m", "conventional_vectors_ang": {"a": [5.547, 0.0, 0.0], "b": [0.0, 5.547, 0.0], "c": [0.0, 0.0, 5.547]}, "about": "Its lattice was relaxed beforehand in our DFT code, with r²SCAN. It's an ordered model of an alloy whose real crystals are usually disordered.", "conduction_edge_at": "0.83 of the way from Γ to X", "valence_edge_at": "Γ"}, "cell": {"about": "One neutral dopant in a periodic cell with the undoped lattice, so the dopants form an ordered array, all of them substitutional, with no pairs, clusters or compensating defects. It doesn't show whether so much can be dissolved, or how much of it would be active in a real sample. In particular, one neutral dopant can't form a negative DX centre by taking another's electron.", "formula": "Ge26Si27C", "nearest_dopants_apart_ang": 11.8, "vectors_ang": [[0.0, 8.32, 8.32], [8.32, 0.0, 8.32], [8.32, 8.32, 0.0]]}, "structure": {"method": "r²SCAN in VASP 6.6.1 (our patched build), on a k-mesh of 3×3×3, through Γ, with our own optimiser. PBEsol first relaxed 6 starts with no symmetry in a cell of 64 atoms: the dopant on its site, with its neighbours moved out or in, with a bond broken in either of two ways, and shaken. r²SCAN then relaxed the lowest few there, each with the symmetry that it nearly had, and the best once more with no symmetry and a bond stretched. The lowest, and up to three others that might be lower at this concentration, were then relaxed in this cell. A form with less symmetry is taken only if it's lower by about 0.03 eV. In r²SCAN, a dopant whose valence differs from the replaced atom's began with a moment, and unless one is given lost it, or was lower without it. A hybrid's own relaxation, which wasn't run, might trap a carrier that this leaves free.", "site": "Ge site, beside 4 Si", "point_group": "-43m", "keeps_the_site's_symmetry": true, "dopant's_move_ang": 0.0, "bonds_ang": ["Si 2.059", "Si 2.059", "Si 2.059", "Si 2.059"], "the_replaced_atom's_bonds_ang": ["Si 2.402", "Si 2.402", "Si 2.402", "Si 2.402"], "atoms_near_the_dopant_ang": ["C 0.000 0.000 0.000", "Si 1.189 -1.189 -1.189", "Si -1.189 1.189 -1.189", "Si -1.189 -1.189 1.189", "Si 1.189 1.189 1.189", "Ge 2.722 2.722 -0.006", "Ge -2.722 -2.722 -0.006", "Ge 2.722 -0.006 2.722", "Ge 0.006 -2.722 2.722", "Ge -2.722 -0.006 -2.722", "Ge 0.006 2.722 -2.722", "Ge -0.006 2.722 2.722", "Ge -2.722 0.006 2.722", "Ge -2.722 2.722 0.006", "Ge -0.006 -2.722 -2.722", "Ge 2.722 0.006 -2.722", "Ge 2.722 -2.722 0.006"]}, "lattice_strain": {"method": "r²SCAN in VASP 6.6.1 (our patched build): the doped cell's stress, less the undoped cell's and corrected for the plane waves' cutoff and the forces left on its atoms, over the host's stiffness. This is the strain that would free the cell, to first order, averaged over the dopant's orientations. It includes the free carriers' own effect. The bands below are at the undoped lattice, and the gap's further change is the undoped host's under this strain, in r²SCAN.", "known_error": "Against measured lattices, for 17 dopants in Si, Ge, diamond, GaAs, GaSb and two oxides, the median error in the strain over the dopants' density was 0.25 Å³, or 9%, with every sign right, which passed our check. In those oxides, Nb's in SrTiO₃ was 1% too large, and Sn's in In₂O₃ 37% too small. It has no layered host.", "mean_linear_strain_percent": -0.758, "linear_strain_over_the_dopants'_density_ang3": -8.73, "gap's_further_change_eV": -0.035}, "bands": {"method": "Each method is a self-consistent run in VASP 6.6.1 (our patched build) on the structure above, with a Gaussian smearing of 0.08 eV and no spin–orbit coupling. Our own script unfolds its orbitals by projecting them on the host's Bloch states. A doped cell's band edge is where most of the weight of the host's edge state has gone, so the dopant's own states may lie in the gap beyond it. Where the dopant splits degenerate states, an edge or valley is the mean of those that fold onto one k-point of the cell. Changes are from the same cell with no dopant, and an edge's own shift is against the mean potential at the cores of the host's atoms beyond the dopant's neighbours. A share on an atom is that of the weight within all the atoms' spheres. Carriers count as free where over half of their orbital (or 35%, if that gives a whole number of them) lies on the host's few states nearest the edge, or nearly all on its nearest dozen, and the edge itself holds some. Two filled orbitals that share one such state evenly count as one. The plane waves reach 430 eV, with the PAW files C_GW, Ge_GW and Si_GW. The array folds host states near the conduction edge onto each other, and the dopant's self-consistent potential mixes them. The scattering potential is the root-mean-square matrix element between those that first become nearly level, about 0.12 eV from the edge and 1.07 Å⁻¹ apart, times the cell's volume. Where a second band is nearly level at the same wavevector, the mean includes the element with it too, which may be zero by symmetry. In the Born approximation the rate of scattering between them goes as its square. It isn't a mobility, and says nothing of scattering between other states. It's left out where the dopant mixes them strongly with further levels.", "known_error": "For 11 isovalent dopants in tetrahedral hosts and In₂O₃, HSE06's change of gap, with the lattice free, always had the measured sign, and a median error of 0.02 eV, or 18% (15 to 34% in the meta-GGAs). It missed our check on the differences between one host's dopants. In our tests on F in ZnO and Al in Si, a cutoff of 620 eV with finer grids moved the meta-GGAs' change of gap, Fermi level and mass by at most 1%. For Al in 54 atoms of Si, a finer k-mesh moved HSE06's by 3%, 1% and under 1%. The array's shape matters. For 147 dopants in two shapes of cell, scaled to one concentration, r²SCAN's change of gap differed by a median of 0.012 eV (28% of it), and for one in ten by over 0.04 eV, or more than its own size.", "HSE06, a screened hybrid": {"k_mesh": "2×2×2, through Γ", "spin": "It was run without spin.", "outcome": "It gives no free carriers.", "undoped_gap_eV": 1.1, "gap_change_eV": -0.04, "conduction_edge": {"shift_eV": -0.049, "weight_kept_percent": 89, "on_the_dopant_percent": 2.9}, "valence_edge": {"shift_eV": -0.009, "weight_kept_percent": 96, "on_the_dopant_percent": 1.1}, "gap_between_the_cell's_filled_and_empty_bands_at_the_k_points_run_eV": 0.684, "next_valleys": [{"band": "conduction", "at": "L", "from_the_edge_when_undoped_eV": 0.43, "change_eV": -0.099}], "conduction_band_at_the_level_that_one_electron_for_each_dopant_would_reach": {"slope_over_the_undoped_band's": 0.97, "at_each_pair_of_k_points": [0.98, 0.96, 0.96, 0.96], "with_only_the_seven_nearest_put_down_to_the_array": 0.96, "with_the_array's_own_slowing": 0.93, "weight_kept_percent": 90, "on_the_dopant_percent": 2.5, "mostly_in_its_shell": "s", "on_the_replaced_atom_when_undoped_percent": 2.0}, "scattering_potential_for_electrons_eV_ang3": 43.0, "notes": ["The cell's own gap is narrower than that between these edges, since other states lie between them."]}, "r²SCAN, a meta-GGA": {"k_mesh": "6×6×6, through Γ", "spin": "It was run without spin.", "outcome": "It gives no free carriers.", "undoped_gap_eV": 0.774, "gap_change_eV": -0.049, "conduction_edge": {"shift_eV": -0.062, "weight_kept_percent": 83, "on_the_dopant_percent": 4.4, "split_between": [{"shift_eV": -0.062, "weight_percent": 83}, {"shift_eV": 0.079, "weight_percent": 11}]}, "valence_edge": {"shift_eV": -0.013, "weight_kept_percent": 96, "on_the_dopant_percent": 1.1}, "gap_between_the_cell's_filled_and_empty_bands_at_the_k_points_run_eV": 0.307, "next_valleys": [{"band": "conduction", "at": "L", "from_the_edge_when_undoped_eV": 0.421, "change_eV": null}], "conduction_band_at_the_level_that_one_electron_for_each_dopant_would_reach": {"slope_over_the_undoped_band's": 0.96, "at_each_pair_of_k_points": [0.96, 0.95, 0.95, 0.96], "with_only_the_seven_nearest_put_down_to_the_array": 0.95, "with_the_array's_own_slowing": 0.92, "weight_kept_percent": 87, "on_the_dopant_percent": 2.9, "mostly_in_its_shell": "s", "on_the_replaced_atom_when_undoped_percent": 2.0}, "scattering_potential_for_electrons_eV_ang3": 45.0, "notes": ["The cell's own gap is narrower than that between these edges, since other states lie between them."]}, "TASK, a meta-GGA made for band gaps": {"k_mesh": "6×6×6, through Γ", "spin": "It was run without spin.", "outcome": "It gives no free carriers.", "undoped_gap_eV": 1.106, "gap_change_eV": -0.073, "conduction_edge": {"shift_eV": -0.087, "weight_kept_percent": 76, "on_the_dopant_percent": 5.9, "split_between": [{"shift_eV": -0.087, "weight_percent": 75}, {"shift_eV": 0.066, "weight_percent": 16}]}, "valence_edge": {"shift_eV": -0.014, "weight_kept_percent": 96, "on_the_dopant_percent": 1.1}, "gap_between_the_cell's_filled_and_empty_bands_at_the_k_points_run_eV": 0.622, "next_valleys": [{"band": "conduction", "at": "L", "from_the_edge_when_undoped_eV": 0.541, "change_eV": null}], "conduction_band_at_the_level_that_one_electron_for_each_dopant_would_reach": {"slope_over_the_undoped_band's": 0.96, "at_each_pair_of_k_points": [0.96, 0.95, 0.95, 0.96], "with_only_the_seven_nearest_put_down_to_the_array": 0.95, "with_the_array's_own_slowing": 0.91, "weight_kept_percent": 85, "on_the_dopant_percent": 3.1, "mostly_in_its_shell": "s", "on_the_replaced_atom_when_undoped_percent": 2.0}, "scattering_potential_for_electrons_eV_ang3": 52.0, "notes": ["The cell's own gap is narrower than that between these edges, since other states lie between them."]}, "LAK, a meta-GGA made for gaps and bonding": {"k_mesh": "6×6×6, through Γ", "spin": "It was run without spin.", "outcome": "It gives no free carriers.", "undoped_gap_eV": 1.111, "gap_change_eV": -0.064, "conduction_edge": {"shift_eV": -0.071, "weight_kept_percent": 71, "on_the_dopant_percent": 7.2, "split_between": [{"shift_eV": -0.071, "weight_percent": 71}, {"shift_eV": 0.04, "weight_percent": 23}]}, "valence_edge": {"shift_eV": -0.007, "weight_kept_percent": 96, "on_the_dopant_percent": 1.1}, "gap_between_the_cell's_filled_and_empty_bands_at_the_k_points_run_eV": 0.622, "next_valleys": [{"band": "conduction", "at": "L", "from_the_edge_when_undoped_eV": 0.451, "change_eV": null}], "conduction_band_at_the_level_that_one_electron_for_each_dopant_would_reach": {"slope_over_the_undoped_band's": 0.94, "at_each_pair_of_k_points": [0.93, 0.94, 0.94, 0.95], "with_only_the_seven_nearest_put_down_to_the_array": 0.94, "with_the_array's_own_slowing": 0.9, "weight_kept_percent": 85, "on_the_dopant_percent": 3.5, "mostly_in_its_shell": "s", "on_the_replaced_atom_when_undoped_percent": 2.0}, "scattering_potential_for_electrons_eV_ang3": 44.0, "notes": ["The cell's own gap is narrower than that between these edges, since other states lie between them."]}, "agreement": "The methods agree on the number of free carriers. At the undoped lattice the gap narrows in HSE06, r²SCAN, TASK and LAK."}, "run_times": ["PBEsol relaxation of a doped cell in VASP, 6 runs (64 atoms): 233 to 695 s each on 8 vCPUs (AMD EPYC, Intel Xeon).", "r²SCAN relaxation of a doped cell in VASP, 2 runs (54 to 64 atoms): 457 to 612 s each on 16 vCPUs (AMD EPYC).", "r²SCAN relaxation of a doped cell in VASP (64 atoms): 1,287 s on 32 vCPUs (AMD EPYC).", "r²SCAN stress of the doped cell in VASP (54 atoms): 1,134 s on 16 vCPUs (AMD EPYC).", "r²SCAN stress of the undoped cell in VASP (54 atoms): 840 s on 16 vCPUs (AMD EPYC).", "r²SCAN bands of the doped cell in VASP (54 atoms): 1,187 s on 32 vCPUs (Intel Xeon).", "r²SCAN bands of the undoped cell in VASP (54 atoms): 972 s on 32 vCPUs (AMD EPYC).", "TASK bands of the doped cell in VASP (54 atoms): 371 s on 32 vCPUs (Intel Xeon).", "TASK bands of the undoped cell in VASP (54 atoms): 465 s on 32 vCPUs (AMD EPYC).", "LAK bands of the doped cell in VASP (54 atoms): 500 s on 32 vCPUs (AMD EPYC).", "LAK bands of the undoped cell in VASP (54 atoms): 408 s on 32 vCPUs (Intel Xeon).", "HSE06 bands of the doped cell in VASP (54 atoms): 1,818 s on 32 vCPUs (AMD EPYC).", "HSE06 bands of the undoped cell in VASP (54 atoms): 2,066 s on 32 vCPUs (AMD EPYC)."]}